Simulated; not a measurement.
{"formula": "LaCuOSe", "space_group": "P4/nmm", "property": "electronic permittivity and Born charges", "method": {"name": "HSE06 perturbation theory, with the ions held, on the structure from r²SCAN", "program": "dft", "known_error": "In our tests of HSE06 on 19 crystals without moments, the electronic permittivity was typically 2% from the measured one, and at worst 35% too low."}, "notes": ["The indices and the reflectance, at normal incidence, hold well below the gap and above the vibrations, and the polarisability is by Clausius and Mossotti's relation. A single permittivity is a mean over directions, and the single index and the reflectance follow from the mean electronic permittivity. The principal indices are listed lowest first, and the birefringence is their spread.", "Tensors have x along a and y in the plane of a and b, and a Born tensor is that of the atom at its site's listed position, with a row for each direction of the field.", "The structure's stability wasn't tested in HSE06.", "The remaining notes are on the crystal's structure and ground state.", "r²SCAN puts Cu's and Ag's filled d levels too high, so such a compound's gap is typically 0.6 to 1.1 eV too narrow, and can close."], "values": {"electronic_permittivity": 6.46, "refractive_index": 2.54, "principal_refractive_indices": [2.423, 2.6, 2.6], "birefringence": 0.177, "reflectance_below_the_gap": 0.19, "electronic_polarisability_Å3_per_formula_unit": 11.2, "electronic_permittivity_tensor": [[6.76, 0, 0], [0, 6.76, 0], [0, 0, 5.87]], "born_charges_e": [{"site": "La", "mean": 4.59, "tensor": [[4.53, 0, 0], [0, 4.53, 0], [0, 0, 4.71]]}, {"site": "Cu", "mean": 0.82, "tensor": [[1.0, 0, 0], [0, 1.0, 0], [0, 0, 0.48]]}, {"site": "O", "mean": -3.19, "tensor": [[-3.07, 0, 0], [0, -3.07, 0], [0, 0, -3.42]]}, {"site": "Se", "mean": -2.23, "tensor": [[-2.46, 0, 0], [0, -2.46, 0], [0, 0, -1.77]]}]}, "structure": {"origin_choice": 2, "cell": {"a": 4.057, "c": 8.819}, "sites": [["La", "2c", 0.25, 0.25, 0.3597], ["Cu", "2a", 0.75, 0.25, 0], ["O", "2b", 0.75, 0.25, 0.5], ["Se", "2c", 0.25, 0.25, 0.8331]], "relaxed_in": "r²SCAN", "starting_structure": "a measured one from the Crystallography Open Database"}, "ground_state": {"method": "r²SCAN", "program": "dft", "energy_above_hull_meV_per_atom": 0, "magnetic_order": "none"}, "run_times": {"this_property": ["HSE06 single point (8 atoms, 32 k-points): 25 s on 16 vCPUs (Intel Xeon).", "HSE06 DFPT permittivity and Born charges with their ground state (8 atoms, 32 k-points, 128-point k-mesh for the field's response in a reduced basis, 18-point k-mesh for the exact exchange in that response): 4.5 min on 32 vCPUs (AMD EPYC).", "Together these used 2.5 vCPU-hours."]}}